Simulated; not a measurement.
{"property": "adsorption energy", "adsorbate": "AsH3", "adsorbate_name": "arsine", "adsorbate_formula": "H3As", "surface": "Ru(0001), with a quarter layer of O in hcp hollows (2×2)", "series": ["Adsorption of the hydrides of Ge, As, Se and Br on Ru(0001), with a quarter layer of O in hcp hollows (2×2), changing the element", "Adsorption of the hydrides of group 15 on Ru(0001), with a quarter layer of O in hcp hollows (2×2), changing the element", "Adsorption of the compounds MH3 on Ru(0001), with a quarter layer of O in hcp hollows (2×2), changing the central atom M", "Adsorption of AsH3 on metals with adsorbed O, changing the metal, with its usual cover of O", "Adsorption of AsH3 on the metals, nitrides and oxides that meet in selective deposition, changing the surface", "Adsorption of AsH3 on Ru(0001), changing how the surface is ended"], "definition": "The energy of the slab with one adsorbate, less those of the relaxed clean slab and the free adsorbate, so that a negative one means binding. It has no zero-point, thermal or spin–orbit term.", "method": "Plane-wave PAW DFT, with a dipole correction and Gaussian smearing of 0.2 eV, extrapolated to none. r²SCAN+rVV10 relaxed the slabs at a cutoff of 570 eV with a shifted 2×2 mesh, and their energies are single points with a shifted 3×3 mesh. rev-vdW-DF2, vdW-DF2 and RPBE each relaxed the lowest structure and its references again, with no search of its own (so a looser form may be lower in it) and with the slab scaled to its own lattice, at 510 eV (570 for vdW-DF2). The free adsorbate is in a box, at Γ with 0.01 eV of smearing. The DFT code's cutoffs are the middle of a smooth edge, and its single points have its search for lower electronic states. The slab's runs have no spin.", "slab": "The slab was cut from the bulk crystal, with 4 atomic layers. The lowest 2 are held at the bulk's places. Its cell has 64 Ru and 4 O, and one adsorbate on one side, which is 0.99 per nm².", "search": "The learned potential PET-MAD with D3 and another learned potential proposed poses from 208 starts and 48 further moves. DFT took a few steps in 10 trials, and went on to relax 4. The search was for the whole molecule, and didn't look for its reactions, whose products may lie much lower. Starts were put in contact, so a barrier may lie between the gas and a structure here.", "known_errors": "This sort of face wasn't checked against measurements. On others r²SCAN+rVV10 mostly bound small adsorbates too strongly, with mean errors of 23% for atoms, radicals and CO on bare metals, 31% for other molecules there and 41% on bare conducting compounds. Against the RPA on its own structures, on Cu, Ru, Mo and TiN, r²SCAN+rVV10 bound molecules more strongly by 0.42 eV on average (44%, in 38 cases), and atoms and radicals by 0.45 eV (12%, in 17). rev-vdW-DF2 did so by 21% and 13%. In 70 random cases, two searches that were at least as thorough as this one differed by over 0.05 eV in five (by up to 1.2 eV, or about 50%), and in a sixth only one of them found a minimum with the molecule whole. So a lower structure is missed in a few per cent or more. In 25 cases, 1.3 to 2 times the area moved the energy by 0.02 eV on average (1%), and 0.19 at most. On ten metallic faces two more held layers moved CO's and O's energies by 0.06 eV on average (2%), and by 0.13 at most.", "adsorption_energy_eV": {"r²SCAN+rVV10": -1.64, "rev-vdW-DF2": -1.44, "vdW-DF2": -0.93, "RPBE": -0.78}, "agreement": "The 4 functionals agree on the sign. They span 0.86 eV, or 52% of r²SCAN+rVV10's value.", "lower_product_from_another_start": {"about": "So in r²SCAN+rVV10 the whole adsorbate is at best metastable. The barrier to this wasn't calculated and may be high, and other products may lie lower.", "binding": "It is split into As (bonded to the surface's Ru) and 3 × H (bonded to the surface's Ru). Within the adsorbate 3 As–H bonds opened.", "energy_from_the_same_zero_eV": {"r²SCAN+rVV10": -3.17, "rev-vdW-DF2": -2.96, "vdW-DF2": -1.66, "RPBE": -2.06}}, "log10_of_the_desorption_rate_per_s": {"about": "Only an estimate, which takes the binding energy for the barrier. Its prefactor of 1e15 per second is assumed, and could be off by two or three powers of ten. Each 0.1 eV of error in the energy is about another, and r²SCAN+rVV10 mostly binds too strongly, so the true rate is probably higher, and may lie outside the range. A reaction may come first.", "150 °C": {"r²SCAN+rVV10": -5, "range_over_the_functionals": [-5, 6]}, "300 °C": {"r²SCAN+rVV10": 1, "range_over_the_functionals": [1, 8]}}, "in_r²SCAN+rVV10": {"geometry": {"about": "A bond here is a distance within 0.4 Å of the sum of two covalent radii, or 0.3 Å with H.", "binding": "Its As is bonded to 1 Ru of the surface.", "bonds_to_the_surface": {"adsorbate As (which had bonds to 3 H) to surface Ru": {"ang": [2.44], "bond_index_ICOBI": [0.51]}}, "height_of_its_lowest_As_over_the_outermost_O_ang": 1.26, "its_most_changed_bonds_free_and_adsorbed_ang": {"As–H": [[1.516, 1.505], [1.516, 1.506], [1.516, 1.506]]}, "angles_free_and_adsorbed_deg": {"at its bonded As": [[91.4, 91.4, 91.5], [99.0, 99.0, 99.1]]}, "largest_move_in_the_slab_but_for_H_ang": {"Ru": 0.04}, "shortest_distance_to_its_periodic_images_ang": 8.5}, "parts_of_the_energy_eV": {"straining_the_slab": 0.03, "straining_the_adsorbate": 0.1, "joining_the_two_in_those_shapes": -1.77}, "rVV10's_term_within_the_whole_eV": -0.31, "bader_charges_e": {"net_on_the_adsorbate's_atoms": 0.23, "at_its_closest_bonds_before_and_after": {"adsorbate As (which had bonds to 3 H)": [0.75, 0.83], "surface Ru": [-0.01, -0.05]}}, "dipole_of_the_free_adsorbate_debye": 0.24, "work_function_clean_and_covered_eV": [5.29, 4.65], "d_band_centre_of_the_clean_site_from_the_fermi_level_eV": {"Ru": -1.64}, "vibrations": {"about": "Harmonic and unscaled. The slab is fixed but for atoms bonded to the adsorbate (unless 6.5 or more times as heavy as their partner), so some modes are partly the slab's. The zero-point change is with all of it fixed. The adsorbed list has only modes with over 12% of their kinetic energy on the adsorbate. Modes against the surface are rough, and those under 100 cm⁻¹ aren't listed.", "free_per_cm": [2204, 2204, 2187, 1021, 1020, 929], "adsorbed_per_cm": [2229, 2227, 2216, 990, 989, 883, 460, 459, 251, 148, 130], "change_of_zero_point_energy_on_adsorption_eV": 0.08}, "other_relaxed_structures": [{"binding": "1 of its H is bonded to 1 Ru of the surface; its As is bonded to 1 Ru of the surface.", "closest_bonds": ["adsorbate H (which had bonds to 1 As) to surface Ru, 1.82 Å", "adsorbate As (which had bonds to 3 H) to surface Ru, 2.98 Å"], "energy_from_the_same_zero_eV": -0.86}], "structure": {"about": "In Å, from the slab's nearest atom, with z along the outward normal.", "cell_ang": [[10.788, 0.0, 0.0], [-5.394, 9.343, 0.0], [0.0, 0.0, 24.0]], "adsorbate": ["As 0.00 0.00 2.44", "H -1.15 -0.67 3.16", "H 1.14 -0.67 3.16", "H 0.00 1.32 3.16"], "nearest_atoms_of_the_slab": ["Ru 0.00 0.00 0.00", "O -2.70 -1.57 1.19", "O 2.71 -1.57 1.19", "O 0.01 3.12 1.19", "Ru -1.27 -2.39 0.05", "Ru -2.71 0.08 0.05", "Ru 1.28 -2.39 0.05", "Ru 1.44 2.30 0.05", "Ru 2.71 0.08 0.05", "Ru -1.43 2.30 0.05"]}}, "as_the_other_functionals_relaxed_it": {"rev-vdW-DF2": {"lattice_longer_by_percent": 0.5, "bond_from_its_As_to_Ru_ang": 2.46}, "vdW-DF2": {"lattice_longer_by_percent": 3.6, "bond_from_its_As_to_Ru_ang": 2.58}, "RPBE": {"lattice_longer_by_percent": 1.4, "bond_from_its_As_to_Ru_ang": 2.5}}, "orbital_levels_from_the_vacuum_eV": {"about": "An empty level within 1.2 eV of the vacuum is left out.", "r²SCAN+rVV10": {"free_adsorbate": {"highest_filled": -7.06}}}, "runs_below": "They are those on the slab with its adsorbate, and any that ran out of memory. The references' had like inputs, and are left out with their warnings. The first steps were stopped after six on purpose, which the DFT code can call a failure.", "run_times": ["relaxations with a learned potential, and not DFT (72 atoms): 20 s on one shared H100.", "search for poses with the learned potential PET-MAD-S 1.6.0 and D3 (72 atoms): 1,143 s on 16 vCPUs (AMD EPYC).", "r²SCAN+rVV10 first steps from several poses in the DFT code, 3 runs (72 atoms): 358 to 1,174 s each on 8 vCPUs (AMD EPYC, Intel Xeon).", "r²SCAN+rVV10 relaxation, 2 runs (72 atoms): 133 to 186 s each on 8 vCPUs (AMD EPYC).", "r²SCAN+rVV10 forces at displaced structures, for vibrations, in the DFT code (72 atoms): 1,509 s on 8 vCPUs (AMD EPYC).", "r²SCAN+rVV10 single point, 3 runs (72 atoms): 281 to 980 s each on 8 vCPUs (AMD EPYC, Intel Xeon).", "rev-vdW-DF2 relaxation, 2 runs (72 atoms): 78 to 207 s each on 8 vCPUs (AMD EPYC, Intel Xeon).", "rev-vdW-DF2 single point, 2 runs (72 atoms): 85 to 135 s each on 8 vCPUs (AMD EPYC, Intel Xeon).", "vdW-DF2 relaxation, 2 runs (72 atoms): 138 to 349 s each on 8 vCPUs (AMD EPYC, Intel Xeon).", "vdW-DF2 single point, 2 runs (72 atoms): 101 to 115 s each on 8 vCPUs (AMD EPYC).", "RPBE relaxation, 2 runs (72 atoms): 90 to 102 s each on 8 vCPUs (AMD EPYC, Intel Xeon).", "RPBE single point, 2 runs (72 atoms): 69 to 88 s each on 8 vCPUs (AMD EPYC)."]}